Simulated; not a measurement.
{"material": "amorphous SiO₂/largely crystalline HfO₂ with an oxide layer of 75% Ca and 25% Nb", "family": "dipole layers between amorphous silica and largely crystalline hafnia", "design": {"dopant": "Nb", "codopant": "Ca", "share": 75}, "added_cations_1e14_per_cm2": {"Ca": 5.44, "Nb": 1.81}, "method": "Learned potentials made this structure. NEP89 quenched the two films, and PET-MAD relaxed them, and then, with every mass set to 25 u, melted the middle of the stack at 5000 K, held it at 3200 K for 4.5 ps, cooled it to 1400 K in 9 ps and then to 100 K, and relaxed it. r²SCAN at 500 eV (PAW, Γ point, dipole correction) then relaxed it for up to 12 steps, towards 0.12 eV/Å. Atoms tagged 0 stayed where the potentials put them, and those tagged 2 moved as one body. The undoped stacks' and crystalline oxides' values were calculated beforehand in the DFT code, with the same PAW files. A threshold shift is the vacuum step of a blank, which is the same stack with a layer of HfO₂, less this stack's.", "check_against_measurements": "This method missed its check: for six elements, differences between mean shifts were 0.32 V off, where 0.25 was allowed and predicting no change gives 0.44. That supports a large change's direction, and not its size. The other quantities are unchecked. No measured shift was compared for Ca. No measured shift was compared for Nb.", "limits": "There is no silicon channel, gate metal or fixed charge, and the layer was put at the interface by hand. The potentials have no explicit long-range electrostatics. PET-MAD's energies favour large dipoles more than r²SCAN's do, so it probably exaggerates differences between layers. The slab's free faces can set its gap. The melt's height is fixed by an assumed volume for each oxide, which the added thickness mostly repeats.", "note": "This is one small glass. Its step scatters from glass to glass by 0.6 to 1.2 V, depending on the layer, so only the mean of many is a prediction. A state's shares are as the DFT code divides it among the atoms, and another division would give other shares.", "zero_of_the_shifts": "The blank only adds HfO₂ to HfO₂, which should shift nothing, yet its vacuum step lies 0.26 ± 0.05 V from that of the stack with no layer, for an unknown cause. So the zero of these shifts is unsure by about that much, and those from the blank were mostly more negative than the measured ones.", "threshold_shift_of_all_cells_V": {"mean": -0.777, "standard_error": 0.077, "cells": 128, "mean_from_the_stack_with_no_layer": -0.513}, "r2SCAN": {"vacuum_step_hafnia_less_silica_eV": -0.417, "slab_gap_eV": 3.556, "highest_filled_state_shares": {"O": 0.96, "Si": 0.0, "Hf": 0.04, "Ca": 0.0, "Nb": 0.0}, "lowest_empty_state_shares": {"O": 0.35, "Si": 0.0, "Hf": 0.07, "Ca": 0.01, "Nb": 0.58}, "threshold_shift_V": -0.812, "largest_force_left_eV_per_angstrom": 0.222, "dopants": {"Ca": {"effective_coordination_number": 4.39, "oxygen_bond_angstrom": 2.334, "share_of_its_oxygens_on_Si": 0.45, "share_of_its_oxygens_on_Hf": 0.55}, "Nb": {"effective_coordination_number": 4.21, "oxygen_bond_angstrom": 1.883, "share_of_its_oxygens_on_Si": 0.11, "share_of_its_oxygens_on_Hf": 0.67}}, "Si_O_Si_bridges": 43, "oxygens_on_one_Si": 10, "O_O_bonds": 0}, "structure_from_the_learned_potentials": {"cell_angstrom": [10.5, 10.5, 29.0], "elements": "O Si O O Si Si O O O O O Si O Si O Si O O Si O O O O Si Si O Si O Si O Si O O O Si Si O O Si O O O Si O Si O Si Si Si O O O Si Si O O O Si O O O O O O O Si O O O O O O O O O Hf Hf O O O O O O O O Hf O O O O O O O Hf O O O O O O Hf Hf O O O O Hf O Hf Hf O O O Hf Hf O O O O Hf O O O Hf O Hf O O O Hf Hf Hf O Hf O Hf O Hf Hf Hf Hf O O Hf O Ca O O Nb O O O Ca O Ca O O O O Ca Nb Ca Ca", "tags": "1000001100100110001011011011110010101011100100010011000011100010000010102122111222221221122212122111122111111221111212211121222222222211112211111111111111111111111", "positions_angstrom": [[8.35, 9.466, 9.704], [5.124, 1.172, 6.29], [5.323, 3.706, 8.628], [8.865, 1.651, 5.993], [7.66, 2.62, 6.512], [10.136, 1.412, 6.963], [10.365, 10.11, 12.255], [4.043, 0.422, 10.306], [8.237, 4.099, 6.26], [4.528, 6.225, 8.634], [1.264, 7.109, 14.256], [8.641, 9.618, 8.12], [7.549, 8.554, 5.269], [3.309, 2.004, 13.074], [3.395, 2.203, 14.684], [0.167, 6.698, 8.654], [8.772, 8.165, 7.418], [3.753, 8.69, 9.095], [2.98, 10.038, 9.477], [9.89, 0.076, 7.842], [8.932, 2.795, 10.64], [4.758, 1.311, 12.636], [0.75, 8.021, 7.858], [8.63, 3.637, 12.078], [0.182, 7.072, 15.445], [2.434, 0.303, 8.154], [7.232, 8.856, 10.727], [7.172, 4.214, 12.054], [3.222, 4.886, 11.657], [3.39, 4.467, 10.077], [5.025, 7.752, 8.679], [9.002, 6.321, 5.45], [6.142, 1.866, 10.368], [10.246, 2.674, 7.992], [1.054, 0.348, 11.473], [6.013, 2.256, 8.825], [0.362, 3.169, 17.894], [3.163, 4.462, 7.231], [10.265, 2.663, 9.7], [1.744, 5.613, 11.765], [6.397, 10.08, 11.477], [3.552, 1.296, 5.91], [1.809, 5.321, 6.929], [10.415, 6.696, 10.267], [9.44, 5.14, 6.478], [1.423, 5.681, 8.482], [2.34, 0.419, 6.544], [0.378, 5.254, 11.03], [8.935, 7.883, 5.81], [7.305, 10.165, 7.396], [1.816, 9.713, 10.554], [8.993, 2.7, 13.362], [4.047, 4.688, 8.623], [1.264, 8.144, 6.309], [5.156, 1.198, 7.928], [0.493, 4.634, 6.208], [6.165, 7.912, 9.866], [5.303, 0.78, 11.217], [0.575, 1.409, 10.318], [9.471, 5.82, 7.956], [0.996, 1.225, 6.139], [10.416, 8.448, 5.405], [9.69, 4.967, 12.082], [2.024, 6.709, 6.062], [6.22, 2.295, 5.8], [6.49, 9.203, 6.347], [7.465, 2.416, 8.116], [5.609, 8.139, 7.203], [7.882, 7.977, 11.874], [2.268, 9.375, 6.022], [0.575, 4.004, 10.057], [5.518, 10.246, 5.613], [4.349, 4.994, 23.681], [0.447, 6.69, 18.508], [6.833, 10.243, 21.914], [8.308, 3.244, 23.301], [9.322, 6.756, 19.603], [6.921, 9.048, 15.963], [10.474, 10.337, 17.981], [1.583, 3.24, 21.915], [4.351, 8.492, 23.678], [6.83, 3.244, 21.918], [9.556, 3.252, 21.713], [4.351, 1.493, 23.678], [0.513, 8.348, 16.488], [5.718, 4.994, 22.208], [4.308, 10.245, 21.721], [2.968, 8.382, 19.813], [7.864, 10.267, 18.02], [1.583, 6.74, 21.917], [1.909, 1.488, 23.728], [9.603, 1.496, 23.667], [2.922, 4.886, 19.264], [0.47, 4.991, 22.2], [0.151, 5.611, 16.168], [7.163, 8.495, 23.729], [1.908, 4.988, 23.73], [0.191, 1.492, 20.045], [4.073, 9.039, 15.267], [5.393, 4.447, 15.69], [1.518, 1.415, 18.5], [0.473, 8.489, 22.198], [4.305, 6.746, 21.723], [5.312, 4.963, 20.087], [5.626, 1.359, 16.146], [2.589, 10.237, 18.086], [6.777, 1.622, 18.258], [8.17, 1.625, 19.766], [9.1, 9.294, 16.404], [0.473, 1.49, 22.197], [7.164, 1.492, 23.728], [9.148, 0.433, 15.345], [8.148, 8.534, 20.034], [9.265, 10.309, 19.663], [4.124, 3.234, 19.592], [1.909, 8.492, 23.729], [5.41, 3.216, 17.985], [6.832, 6.743, 21.919], [1.586, 10.241, 21.912], [1.448, 5.09, 17.805], [8.416, 7.506, 17.768], [5.456, 8.539, 20.114], [9.602, 4.996, 23.674], [9.39, 3.364, 19.48], [9.603, 8.492, 23.669], [8.309, 6.742, 23.302], [4.303, 3.249, 21.723], [9.556, 6.744, 21.713], [7.161, 4.993, 23.731], [3.054, 3.239, 23.307], [8.309, 10.242, 23.299], [5.72, 1.493, 22.207], [9.559, 10.244, 21.713], [3.056, 10.24, 23.304], [2.884, 1.463, 20.001], [4.118, 6.634, 19.463], [5.468, 1.434, 19.92], [6.78, 8.464, 18.532], [3.055, 6.739, 23.307], [5.721, 8.494, 22.206], [3.984, 10.171, 19.674], [5.561, 6.898, 18.072], [8.259, 5.062, 19.333], [1.47, 8.478, 18.36], [3.034, 2.588, 17.773], [10.155, 7.84, 12.645], [2.095, 1.05, 12.535], [9.287, 7.786, 14.879], [5.345, 9.987, 16.1], [4.279, 5.862, 12.312], [2.792, 4.613, 16.222], [0.204, 4.835, 20.072], [8.586, 0.53, 13.189], [8.107, 2.967, 17.566], [9.462, 2.699, 15.746], [5.266, 9.949, 18.019], [3.123, 3.449, 12.412], [0.218, 8.677, 20.026], [2.762, 6.94, 17.653], [3.296, 6.753, 15.255], [4.138, 3.256, 16.175], [6.38, 6.14, 11.882], [6.774, 5.029, 17.613]]}, "structure_after_r2SCAN": {"cell_angstrom": [10.5, 10.5, 29.0], "elements": "O Si O O Si Si O O O O O Si O Si O Si O O Si O O O O Si Si O Si O Si O Si O O O Si Si O O Si O O O Si O Si O Si Si Si O O O Si Si O O O Si O O O O O O O Si O O O O O O O O O Hf Hf O O O O O O O O Hf O O O O O O O Hf O O O O O O Hf Hf O O O O Hf O Hf Hf O O O Hf Hf O O O O Hf O O O Hf O Hf O O O Hf Hf Hf O Hf O Hf O Hf Hf Hf Hf O O Hf O Ca O O Nb O O O Ca O Ca O O O O Ca Nb Ca Ca", "tags": "1000001100100110001011011011110010101011100100010011000011100010000010102122111222221221122212122111122111111221111212211121222222222211112211111111111111111111111", "positions_angstrom": [[8.341, 9.478, 9.71], [5.124, 1.172, 6.29], [5.323, 3.706, 8.628], [8.865, 1.651, 5.993], [7.66, 2.62, 6.512], [10.136, 1.412, 6.963], [10.289, 10.03, 12.182], [3.984, 0.426, 10.256], [8.237, 4.099, 6.26], [4.528, 6.225, 8.634], [0.601, 6.687, 14.098], [8.641, 9.618, 8.12], [7.549, 8.554, 5.269], [3.147, 1.957, 12.87], [2.901, 1.882, 14.459], [0.167, 6.698, 8.654], [8.772, 8.165, 7.418], [3.753, 8.69, 9.095], [2.943, 10.008, 9.454], [9.89, 0.076, 7.842], [8.78, 3.083, 10.473], [4.624, 1.254, 12.58], [0.75, 8.021, 7.858], [8.528, 3.809, 11.977], [-0.654, 6.563, 15.097], [2.434, 0.303, 8.154], [7.169, 8.836, 10.675], [7.181, 4.595, 12.123], [3.328, 4.927, 11.661], [3.426, 4.468, 10.089], [5.025, 7.752, 8.679], [9.002, 6.321, 5.45], [6.107, 1.874, 10.379], [10.246, 2.674, 7.992], [0.875, 0.297, 11.307], [6.013, 2.256, 8.825], [-0.454, 2.742, 17.413], [3.163, 4.462, 7.231], [10.151, 2.728, 9.67], [1.827, 5.625, 11.747], [6.333, 10.082, 11.409], [3.552, 1.296, 5.91], [1.809, 5.321, 6.929], [10.447, 6.655, 10.266], [9.44, 5.14, 6.478], [1.423, 5.681, 8.482], [2.34, 0.419, 6.544], [0.462, 5.208, 11.04], [8.935, 7.883, 5.81], [7.305, 10.165, 7.396], [1.695, 9.69, 10.418], [8.754, 2.671, 13.114], [4.047, 4.688, 8.623], [1.264, 8.144, 6.309], [5.156, 1.198, 7.928], [0.493, 4.634, 6.208], [6.171, 7.957, 9.782], [5.23, 0.768, 11.172], [0.177, 1.32, 10.249], [9.471, 5.82, 7.956], [0.996, 1.225, 6.139], [10.416, 8.448, 5.405], [9.765, 4.945, 12.079], [2.024, 6.709, 6.062], [6.22, 2.295, 5.8], [6.49, 9.203, 6.347], [7.465, 2.416, 8.116], [5.609, 8.139, 7.203], [7.796, 8.038, 11.873], [2.268, 9.375, 6.022], [0.654, 3.918, 10.103], [5.518, 10.246, 5.613], [3.483, 4.582, 23.176], [-0.472, 6.31, 18.082], [5.968, 9.83, 21.408], [7.443, 2.831, 22.795], [8.38, 6.372, 19.128], [6.177, 8.525, 15.353], [9.588, 9.92, 17.498], [0.718, 2.827, 21.409], [3.485, 8.079, 23.172], [5.965, 2.832, 21.413], [8.69, 2.839, 21.208], [3.486, 1.08, 23.173], [-0.438, 7.89, 16.104], [4.853, 4.582, 21.703], [3.443, 9.833, 21.216], [2.097, 8.009, 19.36], [6.981, 9.826, 17.472], [0.718, 6.327, 21.412], [1.043, 1.075, 23.223], [8.738, 1.083, 23.161], [2.095, 4.482, 18.831], [-0.396, 4.578, 21.694], [-0.785, 5.085, 15.782], [6.297, 8.082, 23.224], [1.042, 4.575, 23.224], [-0.665, 1.078, 19.552], [3.361, 8.801, 14.652], [4.518, 4.398, 15.341], [0.695, 1.029, 18.041], [-0.393, 8.077, 21.692], [3.439, 6.333, 21.217], [4.476, 4.571, 19.592], [5.151, 0.943, 15.747], [1.707, 9.839, 17.612], [5.966, 1.28, 17.695], [7.32, 1.19, 19.252], [8.272, 8.966, 15.897], [-0.392, 1.077, 21.692], [6.298, 1.08, 23.223], [8.473, 0.061, 14.866], [7.264, 8.145, 19.504], [8.385, 9.905, 19.165], [3.301, 2.827, 19.127], [1.043, 8.079, 23.223], [4.611, 2.902, 17.506], [5.967, 6.33, 21.413], [0.72, 9.828, 21.406], [0.533, 4.698, 17.519], [7.394, 6.878, 17.32], [4.594, 8.141, 19.599], [8.736, 4.583, 23.169], [8.539, 2.923, 19.01], [8.738, 8.079, 23.164], [7.444, 6.329, 22.796], [3.438, 2.836, 21.218], [8.69, 6.332, 21.207], [6.296, 4.58, 23.226], [2.188, 2.826, 22.802], [7.444, 9.829, 22.793], [4.855, 1.08, 21.701], [8.694, 9.831, 21.207], [2.19, 9.827, 22.799], [2.037, 1.054, 19.542], [3.235, 6.252, 18.997], [4.616, 1.011, 19.334], [5.878, 8.039, 18.01], [2.19, 6.327, 22.802], [4.856, 8.081, 21.701], [3.143, 9.772, 19.145], [4.611, 6.507, 17.554], [7.417, 4.624, 19.019], [0.587, 8.095, 17.929], [2.234, 2.213, 17.348], [9.983, 7.775, 12.447], [1.953, 1.144, 12.164], [8.484, 7.219, 14.417], [4.676, 9.617, 15.528], [4.333, 5.91, 12.378], [1.905, 4.279, 15.856], [-0.553, 4.345, 19.511], [8.388, 0.521, 12.726], [7.319, 2.66, 17.137], [8.862, 2.664, 15.424], [4.342, 9.434, 17.4], [3.188, 3.488, 12.43], [-0.671, 8.284, 19.553], [1.851, 6.544, 17.257], [2.679, 6.384, 14.982], [3.344, 3.105, 15.865], [6.477, 6.395, 12.982], [6.003, 4.741, 17.247]]}, "run_times": ["melt and quench of 2 cells with the learned potential PET-MAD, 64 runs (163 atoms): 3,437 to 7,328 s each on 4 vCPUs (AMD EPYC).", "r²SCAN relaxation, 128 runs (163 atoms): 124 to 927 s each on 16 vCPUs (AMD EPYC, Intel Xeon).", "HSE06 single point, 4 runs (163 atoms): 582 to 1,084 s each on 16 vCPUs (AMD EPYC, Intel Xeon)."]}